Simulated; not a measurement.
{"formula": "Ba2GeSe4", "space_group": "Ama2", "property": "lattice thermal conductivity", "of": {"temperature_K": 300}, "method": {"name": "the phonons' Boltzmann equation with three-phonon, four-phonon and isotope scattering, and wave-like tunnelling between branches, on forces from r²SCAN+rVV10", "program": "The DFT code, phono3py 4.13 and FourPhonon 1.3, with our own scripts for the force constants", "known_error": "In our test of r²SCAN near 300 K on 44 crystals that are bonded in three dimensions, it lay typically 13% above single crystals' measured values and 50% above polycrystals', and one in ten was off by a factor of 2."}, "notes": ["The crystal is taken as perfectly ordered, and any mixing of its elements on one kind of site, as in a solid solution, would usually lower the conductivity, and greatly if their masses differ widely.", "The conductivity is a mean over directions, for the perfect lattice as it is at 0 K, whether or not that survives to this temperature.", "The force constants were fitted to the forces in 100 randomly displaced supercells, with Born charges found by perturbation theory with r²SCAN.", "The strongest bonds set the cubic forces' share, which says little of a loosely held atom.", "The carriers' medians are weighted by the heat that each mode carries, and that of the free path needn't be the product of the other two. These medians follow whichever modes still carry the heat, so more scattering can raise them.", "Branches are counted from the lowest at each wavevector.", "The phonons' mesh has 630 wavevectors, and a listed mode's share of the heat is that of all its equivalent wavevectors together. The modes nearest Γ also stand for the longer waves that the mesh misses, so their shares, and those of the lowest frequencies, depend on the mesh.", "Tunnelling between branches is in the conductivity, and is left out of the shares of the heat and of the medians.", "An element's sites are numbered in the order in which the structure lists them.", "Wavevectors q are in the reciprocal axes of the conventional cell.", "The remaining notes are on the crystal's structure and ground state.", "The gap in r²SCAN+rVV10 is typically 20 to 30% too narrow, by our tests."], "structure": {"cell": {"a": 10.622, "b": 10.914, "c": 7.735}, "sites": [["Ba", "4a", 0, 0, 0], ["Ba", "4b", 0.25, 0.1874, 0.4446], ["Ge", "4b", 0.25, 0.2773, 0.9634], ["Se", "4b", 0.25, 0.0847, 0.8208], ["Se", "4b", 0.25, 0.4247, 0.7375], ["Se", "8c", 0.0652, 0.2895, 0.1341]], "relaxed_in": "r²SCAN+rVV10", "starting_structure": "a calculated one from the Open Quantum Materials Database"}, "values": {"conductivity_W_per_m_K": 0.53, "conductivity_by_axis_W_per_m_K": {"a": 0.54, "b": 0.5, "c": 0.56}, "isotopically_pure_conductivity_W_per_m_K": 0.55, "conductivity_in_100_nm_grains_W_per_m_K": 0.45, "conductivity_by_axis_within_one_100_nm_grain_W_per_m_K": {"a": 0.45, "b": 0.43, "c": 0.47}, "frequency_below_which_heat_is_carried_in_100_nm_grains_cm-1": {"50%": 31, "90%": 106}, "percent_of_heat_by_the_lowest_three_branches_in_100_nm_grains": 53, "lattice_thermal_diffusivity_mm2_per_s": 0.43, "isochoric_heat_capacity_MJ_per_m3_K": 1.24, "heat_carriers": {"median_free_path_nm": 12, "median_speed_km_per_s": 1.5, "median_lifetime_ps": 8.3, "percent_of_heat_capacity_that_carries_half_the_heat": 0.6}, "frequency_below_which_heat_is_carried_cm-1": {"50%": 23, "90%": 95}, "percent_of_heat_by_frequency_cm-1": {"0 to 20": 37, "20 to 40": 32, "40 to 60": 11, "60 to 80": 7, "80 to 100": 4, "100 to 120": 3, "120 to 140": 1, "over 140": 5}, "percent_of_heat_by_branch": {"1": 17, "2": 22, "3": 22, "4": 7, "5": 4, "6": 2, "7 to 42": 26}, "modes_that_carry_the_most_heat": [{"branch": 3, "at": "q = (0, 0, 1/9)", "equivalent_wavevectors": 2, "frequency_cm-1": 17, "speed_km_per_s": 3.5, "lifetime_ps": 31, "percent_of_heat": 4.5}, {"branch": 3, "at": "q = (1/7, 0, 1/9)", "equivalent_wavevectors": 4, "frequency_cm-1": 22, "speed_km_per_s": 3.1, "lifetime_ps": 17, "percent_of_heat": 3.3}, {"branch": 3, "at": "q = (1/7, 1/5, 1/9)", "equivalent_wavevectors": 8, "frequency_cm-1": 27, "speed_km_per_s": 2.6, "lifetime_ps": 10, "percent_of_heat": 2.8}, {"branch": 2, "at": "q = (1/7, 0, 0)", "equivalent_wavevectors": 2, "frequency_cm-1": 8, "speed_km_per_s": 1.8, "lifetime_ps": 82, "percent_of_heat": 2.8}, {"branch": 3, "at": "q = (1/7, 1/5, 0)", "equivalent_wavevectors": 4, "frequency_cm-1": 22, "speed_km_per_s": 2.8, "lifetime_ps": 14, "percent_of_heat": 2.7}, {"branch": 1, "at": "q = (1/7, 0, 0)", "equivalent_wavevectors": 2, "frequency_cm-1": 8, "speed_km_per_s": 1.7, "lifetime_ps": 83, "percent_of_heat": 2.7}, {"branch": 3, "at": "q = (0, 1/5, 0)", "equivalent_wavevectors": 2, "frequency_cm-1": 17, "speed_km_per_s": 2.8, "lifetime_ps": 19, "percent_of_heat": 2.5}, {"branch": 2, "at": "q = (0, 1/5, 0)", "equivalent_wavevectors": 2, "frequency_cm-1": 11, "speed_km_per_s": 1.7, "lifetime_ps": 44, "percent_of_heat": 2.1}], "heat_capacity_weighted_anharmonic_linewidth_percent_of_frequency": 3.3, "cubic_forces_at_classical_thermal_displacements_percent_of_harmonic": 21, "four_phonon_percent_of_heat_carrying_phonons_scattering": 13, "tunnelling_percent_of_conductivity": 24}, "ground_state": {"method": "r²SCAN+rVV10", "program": "dft", "energy_above_hull_meV_per_atom": 37, "magnetic_order": "none"}, "notes_on_the_results": {"notes": ["The conductivity would be 13% higher without four-phonon scattering, and unchanged in the relaxation-time approximation.", "Our own correction for the longest sound waves, which phono3py's mesh samples poorly, gives 11% of the conductivity.", "The grains' walls are taken to scatter every phonon. The conductivity in grains includes 0.13 W/(m K) of tunnelling, which was calculated again with the walls' scattering added to the modes' widths. The values by axis within one grain include tunnelling.", "Tunnelling isn't calculated again for the mean values without four-phonon scattering and with one isotope of each element, but is held at 0.13 W/(m K).", "By the fitted force constants, the lowest optical mode at Γ is 33 cm⁻¹, with 73% of its kinetic energy on Ba (62% on Ba1 and 11% on Ba2) and 27% on Se (11% on Se3); and the lowest mode of the waves that double the cell, at q = (1/2, 1/2, 1/2), is 18 cm⁻¹, with 63% of its kinetic energy on Ba (43% on Ba2 and 19% on Ba1) and 35% on Se (18% on Se2 and 10% on Se3). Under 40 cm⁻¹ the fit can be off by tens of cm⁻¹, and can hide a weak instability. A mode can be low because its atoms are heavy, so these shares needn't show which atom is held most loosely.", "A separate calculation of its harmonic spectrum, by frozen waves, found no imaginary mode at its own wavevectors.", "The remaining notes are on the crystal's structure and ground state.", "The crystal lies 37 meV per atom above another structure of this formula, a measured one (COD 7222505) in space group P2_1/m."]}, "run_times": {"this_property": ["Drawing of randomly displaced supercells: 1 s on 4 vCPUs (Intel Xeon).", "r²SCAN+rVV10 single point, 104 runs: from 7 s (42 atoms, 6 k-points) to 78 s (42 atoms, 12 k-points) on 16 vCPUs, summing to 42 min.", "r²SCAN DFPT permittivity and Born charges with their ground state (14 atoms, 32 k-points, further k-points of its own for the field's response): 17 s on 16 vCPUs (AMD EPYC).", "phono3py and FourPhonon, phonon Boltzmann transport with three-phonon scattering and randomly sampled four-phonon processes, after a fit of force constants to given forces (14 atoms, 630 three-phonon q-points): 4.4 min on 16 vCPUs (Intel Xeon).", "Together these used 12 vCPU-hours."]}}